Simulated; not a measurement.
{"formula": "Na2MnSb2S6", "space_group": "C2/m", "property": "magnetic ground state among collinear orders", "method": {"name": "r²SCAN", "program": "dft", "known_error": "On metals of V to Ni other than oxides and halides in our tests, it told rightly whether a magnet has a net moment or is an antiferromagnet in 82 of 96, made strong magnets' net moments 14% too large on average, and gave moments to 13 of 22 that have no magnetic order. Its competing phases and elements may have used any of our builds. Put on one zero, their energies agreed within 0.13 meV per atom in nine of ten, but about one magnetic run in fifty ended in another state."}, "notes": ["The moments are spins alone, and a site's is that within a sphere whose radius is about 0.4 of its atom's shortest bond.", "A label such as S1 counts that element's sites, in the structure's order.", "The values with spin–orbit coupling rest on a further run, with no atom moved and the spins started along c. All the others leave it out.", "The polarisation is averaged over about 0.1 eV.", "Moments that are too large can reverse the polarisation's sign, as they do in iron.", "In our tests r²SCAN made most magnetic metals' net moments too large, a few by over half. A weak moment can be several times too large, and even a large one may not be real.", "Without a U, r²SCAN can turn an insulating sulfide or selenide with moments into a metal, as r²SCAN did GaV₄S₈ in our tests, though most such metals had no gap in HSE06 either."], "caution": "Some of these results are doubtful; see the notes after them.", "values": {"magnetic_order": "ferromagnetic", "kind_of_order_is_decided_in_this_method": true, "net_moment_μB_per_formula_unit": 3.4, "magnetisation_T": 0.16, "site_moments_μB": {"Mn": 3.63, "S1": -0.11, "S2": -0.04}, "spin_polarisation_at_fermi_level_percent": 27, "with_spin_orbit": {"sizes_of_spin_moments_μB": {"Mn": 3.62}, "net_spin_moment_μB_per_formula_unit": 3.46}, "without_it_on_the_same_k_points": {"sizes_of_spin_moments_μB": {"Mn": 3.63}, "net_spin_moment_μB_per_formula_unit": 3.46}, "list_of_orders": [{"order": "parallel spins", "energy_meV_per_magnetic_atom": 0}, {"order": "spins opposed in none of the Mn–Mn pairs at 6.51 Å, none at 6.63 Å and all at 7.11 Å", "energy_meV_per_magnetic_atom": 2.9}, {"order": "spins opposed in all of the Mn–Mn pairs at 6.51 Å, none at 6.63 Å and all at 7.11 Å", "energy_meV_per_magnetic_atom": 17.7}, {"order": "spins opposed in half of the Mn–Mn pairs at 6.51 Å, none at 6.63 Å and all at 7.11 Å", "energy_meV_per_magnetic_atom": 19.7}]}, "structure": {"cell": {"a": 6.631, "b": 11.21, "c": 7.107, "beta": 108.21}, "sites": [["Na", "4g", 0, 0.1721, 0], ["Mn", "2c", 0, 0, 0.5], ["Sb", "4h", 0, 0.3294, 0.5], ["S", "4i", 0.2149, 0, 0.2922], ["S", "8j", 0.2314, 0.1617, 0.7168]], "relaxed_in": "r²SCAN", "starting_structure": "a calculated one from the Alexandria database"}, "ground_state": {"method": "r²SCAN", "program": "dft", "energy_above_hull_meV_per_atom": 83}, "notes_on_the_results": {"notes": ["By their coarse meshes of k-points, the list's energies can be several meV off.", "This is the lowest state found from seven collinear starts. The list's distances and energies, per Mn, are from rougher runs with fewer k-points, on the structure relaxed from parallel spins. With the full k-points, and relaxed only where that promised a gain, the best other state lies 4.7 meV per Mn higher. The list leaves out further states, from +27 up."]}}